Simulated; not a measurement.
{"formula": "LaBiO4", "space_group": "C2/c", "property": "relaxed structure and formation energy", "method": {"name": "r²SCAN", "program": "dft", "known_error": "On oxides and halides in our tests, it missed measured formation enthalpies by 0.07 eV per atom and volumes by 1% on average. Its competing phases and elements may have used any of our builds. Put on one zero, their energies agreed within 0.13 meV per atom in nine of ten, but about one magnetic run in fifty ended in another state."}, "notes": ["The values with spin–orbit coupling rest on a further run, with no atom moved. All the others leave it out. In our tests on four compounds of Pb, formation energies lay 0.12 eV per atom below measured enthalpies on average without the coupling, and 0.03 below with it.", "The hull is built from a list of measured and predicted phases of these elements, in the same method. Most of those were relaxed by a learned potential and then loosely by DFT, which in a few left the potential's cell as it was.", "Without spin–orbit coupling, which lowers free atoms of Tl, Pb, Bi and Po, the cohesive energy is too high.", "A label such as O1 counts that element's sites, in the structure's order.", "The formation energy is relative to double hcp La, rhombohedral Bi and O₂ molecules.", "The gap in r²SCAN is typically 20 to 30% too narrow, by our tests."], "values": {"formation_energy_eV_per_atom": -2.156, "energy_above_hull_meV_per_atom": 18, "cohesive_energy_eV_per_atom": 5.09, "band_gap_eV": 1.45, "gap_is_direct": false, "least_direct_gap_eV": 1.51, "density_g_per_cm3": 7.67, "volume_Å3_per_atom": 14.86, "magnetic_order": "none", "formation_energy_with_spin_orbit_eV_per_atom": -2.081, "band_gap_with_spin_orbit_eV": 1.48, "least_direct_gap_with_spin_orbit_eV": 1.53, "dimensions_of_bonding": 3, "is_polar": false, "nearest_neighbours_Å": {"Bi–O": 2.03, "La–O": 2.42}, "neighbours": {"La": "8 O at 2.42 to 2.73 Å", "Bi": "6 O (2 at 2.03, 2 at 2.10 and 2 at 2.32 Å)", "O1": "1 Bi at 2.03 Å and 2 La at 2.42 and 2.44 Å", "O2": "2 Bi at 2.10 and 2.32 Å and 2 La at 2.54 and 2.73 Å"}, "shortest_distances_of_other_pairs_Å": {"Bi–Bi": 3.46, "La–Bi": 3.75, "La–La": 3.88}, "lowest_mixture_of_other_formulas": [{"formula": "La3BiO7", "space_group": "Cmcm", "share_of_atoms": 0.611, "formation_energy_eV_per_atom": -2.929, "structure_is_from": "Alexandria"}, {"formula": "BiO2", "space_group": "C2/c", "share_of_atoms": 0.333, "formation_energy_eV_per_atom": -1.1, "structure_is_from": "the Materials Project"}, {"formula": "O2", "space_group": "C2/m", "share_of_atoms": 0.056, "formation_energy_eV_per_atom": -0.028, "structure_is_from": "the Materials Project"}], "energy_above_that_mixture_meV_per_atom": 2}, "structure": {"cell": {"a": 7.433, "b": 11.575, "c": 5.333, "beta": 128.98}, "sites": [["La", "4e", 0, 0.139, 0.25], ["Bi", "4e", 0, 0.5952, 0.25], ["O", "8f", 0.159, 0.2882, 0.6624], ["O", "8f", 0.2306, 0.4706, 0.2215]], "relaxed_in": "r²SCAN", "before_relaxation": {"source": "a calculated one from the Open Quantum Materials Database", "space_group": "C2/c", "cell": {"a": 7.425, "b": 11.517, "c": 5.346, "beta": 129.02}, "sites": [["La", "4e", 0, 0.1386, 0.25], ["Bi", "4e", 0, 0.596, 0.25], ["O", "8f", 0.1626, 0.2851, 0.6655], ["O", "8f", 0.2328, 0.4714, 0.2269]]}}, "notes_on_the_results": {"notes": ["DFT reaches this structure both by itself and after a learned potential has taken the relaxation's first steps. No distortion of lower symmetry was looked for, except any that an order of spins or orbitals brings, so the crystal may be unstable against one.", "Through its 8 O, La shares edges with 4 La and 4 Bi, and corners with 4 Bi. Through its 6 O, Bi shares edges with 4 La and 2 Bi, and corners with 4 La.", "The crystal lies 18 meV per atom above another structure of this formula, one from our own calculations in space group P2_1/c. That structure has a formation energy of −2.173 eV per atom and 14.9 Å³ per atom, and is listed with 24 atoms in its primitive cell. On its own mesh of k-points, that structure's gap is 1.4 eV in r²SCAN.", "No moments survive from a start with parallel spins.", "The band gap is indirect, from a point near k = (0.36, 1, −0.37) to Γ. The least direct gap lies at Γ. Here k is in the reciprocal axes of the conventional cell."]}, "run_times": {"relaxation_and_ground_state": ["The learned potential PET-MAD, first guess at the structure, which DFT may not use (12 atoms): 11 s on 4 vCPUs (Intel Xeon).", "r²SCAN single point, 4 runs (12 atoms): from 9 s (36 k-points) to 14 s (224 k-points) on 4 vCPUs, summing to 48 s.", "r²SCAN relaxation, 2 runs (12 atoms): 9 s (36 k-points, 5 steps) and 23 s (48 k-points, 9 steps) on 4 vCPUs (Intel Xeon).", "r²SCAN single point with band energies (12 atoms, 48 k-points, bands at 113 k-points): 7 s on 16 vCPUs (AMD EPYC).", "r²SCAN single point with band energies, 2 runs (12 atoms, 48 k-points): 8 s (bands at 15 k-points) and 11 s (bands at 16 k-points) on 4 vCPUs (Intel Xeon).", "r²SCAN+SOC single point with band energies (12 atoms, 36 k-points, bands at 11 k-points): 11 s on 16 vCPUs (AMD EPYC).", "Together these used 12 vCPU-minutes."]}}